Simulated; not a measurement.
{"material": "amorphous SiO₂/largely crystalline HfO₂ with an oxide layer of 75% In and 25% La", "family": "dipole layers between amorphous silica and largely crystalline hafnia", "design": {"dopant": "La", "codopant": "In", "share": 75}, "added_cations_1e14_per_cm2": {"In": 5.44, "La": 1.81}, "method": "Learned potentials made this structure. NEP89 quenched the two films, and PET-MAD relaxed them, and then, with every mass set to 25 u, melted the middle of the stack at 5000 K, held it at 3200 K for 4.5 ps, cooled it to 1400 K in 9 ps and then to 100 K, and relaxed it. r²SCAN at 500 eV (PAW, Γ point, dipole correction) then relaxed it for up to 12 steps, towards 0.12 eV/Å. Atoms tagged 0 stayed where the potentials put them, and those tagged 2 moved as one body. The undoped stacks' and crystalline oxides' values were calculated beforehand in the DFT code, with the same PAW files. A threshold shift is the vacuum step of a blank, which is the same stack with a layer of HfO₂, less this stack's.", "check_against_measurements": "This method missed its check: for six elements, differences between mean shifts were 0.32 V off, where 0.25 was allowed and predicting no change gives 0.44. That supports a large change's direction, and not its size. The other quantities are unchecked. No measured shift was compared for In.", "limits": "There is no silicon channel, gate metal or fixed charge, and the layer was put at the interface by hand. The potentials have no explicit long-range electrostatics. PET-MAD's energies favour large dipoles more than r²SCAN's do, so it probably exaggerates differences between layers. The slab's free faces can set its gap. The melt's height is fixed by an assumed volume for each oxide, which the added thickness mostly repeats.", "note": "This is one small glass. Its step scatters from glass to glass by 0.6 to 1.2 V, depending on the layer, so only the mean of many is a prediction. A state's shares are as the DFT code divides it among the atoms, and another division would give other shares.", "zero_of_the_shifts": "The blank only adds HfO₂ to HfO₂, which should shift nothing, yet its vacuum step lies 0.26 ± 0.05 V from that of the stack with no layer, for an unknown cause. So the zero of these shifts is unsure by about that much, and those from the blank were mostly more negative than the measured ones. This layer's mean shift is negative from the blank and positive from the stack with no layer, so the calculation doesn't show which way it moves a threshold.", "threshold_shift_of_all_cells_V": {"mean": -0.252, "standard_error": 0.069, "cells": 127, "mean_from_the_stack_with_no_layer": 0.016}, "r2SCAN": {"vacuum_step_hafnia_less_silica_eV": 0.34, "slab_gap_eV": 2.268, "highest_filled_state_shares": {"O": 0.94, "Si": 0.0, "Hf": 0.06, "In": 0.0, "La": 0.0}, "lowest_empty_state_shares": {"O": 0.56, "Si": 0.07, "Hf": 0.01, "In": 0.35, "La": 0.01}, "threshold_shift_V": -2.181, "largest_force_left_eV_per_angstrom": 0.469, "dopants": {"In": {"effective_coordination_number": 4.72, "oxygen_bond_angstrom": 2.137, "share_of_its_oxygens_on_Si": 0.62, "share_of_its_oxygens_on_Hf": 0.33}, "La": {"effective_coordination_number": 3.92, "oxygen_bond_angstrom": 2.33, "share_of_its_oxygens_on_Si": 0.56, "share_of_its_oxygens_on_Hf": 0.33}}, "Si_O_Si_bridges": 40, "oxygens_on_one_Si": 16, "O_O_bonds": 0}, "structure_from_the_learned_potentials": {"cell_angstrom": [10.5, 10.5, 29.0], "elements": "O Si O Si O O Si Si O Si O Si O O O O Si O O O O Si Si O O O Si O O O O O Si O O O O Si O O O O Si O O Si Si Si O O O Si O O Si O O O O O O Si Si O O O O O Si Si Si Si O Hf O O Hf O O O Hf Hf O O O Hf O Hf O Hf O O Hf O O O O Hf O O O O O Hf Hf O O Hf Hf O O Hf Hf O Hf O O Hf O O O O O O O O Hf O Hf O Hf O O O O O O Hf O O O Hf Hf Hf O O In In In O O In O In O O In La O La O O O O", "tags": "00111000011111000101011110011001010101110110101111110011011000000000001111222222211212111121222212111111212122222222212111122221112212121111211111111111111111111111", "positions_angstrom": [[10.264, 2.8, 5.412], [2.263, 7.018, 6.957], [6.236, 9.127, 15.0], [7.63, 3.856, 13.012], [3.445, 7.576, 11.09], [3.798, 2.827, 8.202], [10.419, 5.594, 7.452], [8.931, 3.667, 5.921], [3.517, 6.931, 5.954], [2.624, 0.102, 16.281], [6.237, 3.052, 9.55], [4.588, 2.776, 9.646], [7.962, 6.833, 15.352], [6.892, 5.162, 12.315], [2.628, 7.058, 8.537], [5.298, 7.05, 7.778], [6.586, 6.3, 8.37], [0.248, 1.378, 13.692], [7.691, 7.498, 8.435], [8.875, 6.371, 10.532], [1.378, 5.684, 6.774], [10.255, 0.192, 14.724], [3.949, 9.021, 11.76], [8.932, 2.729, 9.897], [0.36, 0.5, 10.77], [4.754, 1.205, 6.26], [3.985, 2.627, 6.597], [7.132, 0.683, 10.238], [8.996, 0.754, 15.543], [5.816, 10.239, 8.231], [1.142, 0.468, 6.042], [2.944, 10.231, 11.986], [9.658, 3.0, 8.482], [4.43, 8.484, 13.215], [2.437, 2.69, 6.049], [9.64, 4.163, 15.829], [10.167, 6.987, 8.229], [7.282, 6.365, 11.301], [3.915, 3.68, 10.758], [5.233, 9.374, 10.798], [7.506, 3.908, 5.135], [1.138, 8.371, 10.448], [5.67, 0.074, 9.819], [3.308, 9.922, 7.352], [7.395, 2.626, 11.956], [5.055, 7.336, 6.19], [0.373, 9.693, 9.894], [9.055, 7.543, 9.271], [6.376, 6.025, 9.973], [9.227, 4.323, 12.856], [9.356, 9.041, 9.722], [4.697, 8.644, 14.793], [1.452, 8.335, 6.449], [1.031, 9.946, 8.449], [2.191, 7.205, 10.114], [4.521, 1.195, 10.04], [5.306, 8.948, 5.967], [1.598, 5.82, 10.74], [4.48, 7.1, 15.414], [5.923, 6.235, 5.325], [10.247, 4.506, 8.634], [1.723, 9.815, 7.027], [6.281, 4.722, 5.896], [6.855, 5.044, 7.385], [4.933, 3.802, 5.968], [8.547, 2.899, 7.304], [9.44, 5.187, 6.231], [0.447, 2.175, 7.897], [0.943, 2.064, 6.328], [4.836, 10.209, 6.925], [2.972, 2.906, 15.502], [7.392, 2.269, 10.399], [3.808, 4.133, 16.176], [0.684, 9.164, 18.275], [0.718, 6.349, 23.802], [0.713, 8.791, 23.863], [9.467, 2.403, 23.441], [2.464, 6.398, 21.843], [4.213, 6.348, 23.8], [2.465, 1.151, 21.859], [2.464, 7.644, 23.432], [4.227, 4.011, 18.351], [2.411, 3.101, 18.288], [9.464, 9.123, 22.05], [9.244, 5.086, 18.297], [5.966, 2.403, 23.441], [4.179, 0.108, 20.186], [5.86, 1.213, 19.684], [9.42, 7.793, 17.924], [2.597, 6.581, 19.777], [5.961, 6.402, 21.842], [9.488, 10.317, 18.254], [0.717, 4.986, 22.325], [2.464, 3.869, 22.044], [7.715, 8.791, 23.865], [0.715, 3.548, 23.86], [7.678, 10.389, 20.234], [9.464, 7.647, 23.434], [7.629, 2.427, 20.104], [6.547, 0.246, 17.986], [3.384, 5.933, 17.995], [1.376, 2.897, 15.943], [6.121, 5.352, 18.093], [9.584, 6.511, 19.75], [4.215, 10.238, 22.341], [3.512, 1.456, 16.043], [9.467, 6.399, 21.846], [0.388, 3.562, 17.682], [7.716, 10.239, 22.344], [5.966, 3.874, 22.046], [7.716, 1.106, 23.818], [2.465, 2.401, 23.441], [0.715, 10.238, 22.342], [9.468, 3.869, 22.042], [7.718, 4.985, 22.323], [0.718, 1.104, 23.818], [4.213, 8.789, 23.862], [9.397, 1.287, 19.698], [4.216, 1.103, 23.817], [3.003, 2.906, 13.878], [4.28, 5.149, 20.165], [7.784, 7.725, 20.014], [4.256, 2.512, 19.78], [5.966, 9.127, 22.054], [7.718, 3.548, 23.856], [5.965, 1.155, 21.859], [5.964, 7.645, 23.432], [4.172, 7.732, 19.977], [7.764, 9.175, 18.587], [6.219, 7.984, 18.023], [4.214, 4.985, 22.324], [2.464, 9.124, 22.05], [7.675, 5.241, 20.257], [9.466, 1.15, 21.86], [0.799, 10.472, 20.114], [7.713, 6.351, 23.796], [0.982, 5.453, 17.202], [2.476, 1.397, 19.672], [0.742, 5.323, 20.212], [0.5, 2.437, 19.512], [4.214, 3.546, 23.857], [7.617, 3.889, 18.767], [2.487, 6.315, 16.201], [5.898, 6.765, 19.753], [7.089, 3.412, 14.428], [7.3, 7.732, 12.108], [6.224, 6.679, 16.463], [7.922, 8.429, 13.944], [1.649, 1.311, 12.146], [8.97, 2.533, 17.925], [3.616, 9.523, 15.592], [0.314, 3.599, 14.21], [5.999, 2.84, 17.991], [9.619, 6.165, 16.436], [1.168, 3.443, 12.1], [1.807, 5.539, 14.423], [10.363, 4.741, 11.104], [7.124, 1.703, 16.111], [0.879, 7.778, 19.665], [3.194, 4.848, 12.544], [1.63, 7.989, 16.868], [1.109, 10.443, 15.67], [9.765, 9.291, 14.026], [2.308, 0.058, 17.908]]}, "structure_after_r2SCAN": {"cell_angstrom": [10.5, 10.5, 29.0], "elements": "O Si O Si O O Si Si O Si O Si O O O O Si O O O O Si Si O O O Si O O O O O Si O O O O Si O O O O Si O O Si Si Si O O O Si O O Si O O O O O O Si Si O O O O O Si Si Si Si O Hf O O Hf O O O Hf Hf O O O Hf O Hf O Hf O O Hf O O O O Hf O O O O O Hf Hf O O Hf Hf O O Hf Hf O Hf O O Hf O O O O O O O O Hf O Hf O Hf O O O O O O Hf O O O Hf Hf Hf O O In In In O O In O In O O In La O La O O O O", "tags": "00111000011111000101011110011001010101110110101111110011011000000000001111222222211212111121222212111111212122222222212111122221112212121111211111111111111111111111", "positions_angstrom": [[10.264, 2.8, 5.412], [2.263, 7.018, 6.957], [6.566, 8.777, 14.705], [7.719, 3.958, 12.985], [3.534, 7.381, 10.985], [3.798, 2.827, 8.202], [10.419, 5.594, 7.452], [8.931, 3.667, 5.921], [3.517, 6.931, 5.954], [2.95, -0.528, 15.848], [6.278, 2.975, 9.545], [4.638, 2.696, 9.604], [8.532, 6.488, 14.955], [6.96, 5.201, 12.242], [2.628, 7.058, 8.537], [5.298, 7.05, 7.778], [6.586, 6.3, 8.37], [0.455, 0.99, 13.492], [7.691, 7.498, 8.435], [8.912, 6.315, 10.455], [1.378, 5.684, 6.774], [10.614, -0.416, 14.254], [4.136, 8.749, 11.702], [8.938, 2.698, 9.898], [0.567, 0.485, 10.747], [4.754, 1.205, 6.26], [3.985, 2.627, 6.597], [7.138, 0.654, 10.312], [9.116, -0.302, 14.949], [5.816, 10.239, 8.231], [1.142, 0.468, 6.042], [3.162, 9.934, 12.08], [9.658, 3.0, 8.482], [4.744, 7.998, 12.994], [2.437, 2.69, 6.049], [9.888, 3.594, 15.54], [10.167, 6.987, 8.229], [7.351, 6.389, 11.228], [3.955, 3.621, 10.664], [5.324, 9.218, 10.675], [7.506, 3.908, 5.135], [1.21, 8.336, 10.445], [5.707, 0.014, 9.828], [3.308, 9.922, 7.352], [7.393, 2.642, 12.024], [5.055, 7.336, 6.19], [0.437, 9.658, 9.915], [9.065, 7.543, 9.274], [6.382, 6.005, 9.954], [9.316, 4.262, 12.768], [9.409, 9.028, 9.747], [5.123, 8.039, 14.554], [1.452, 8.335, 6.449], [1.031, 9.946, 8.449], [2.203, 7.142, 10.1], [4.533, 1.125, 10.048], [5.306, 8.948, 5.967], [1.614, 5.752, 10.683], [4.989, 6.451, 15.016], [5.923, 6.235, 5.325], [10.247, 4.506, 8.634], [1.723, 9.815, 7.027], [6.281, 4.722, 5.896], [6.855, 5.044, 7.385], [4.933, 3.802, 5.968], [8.547, 2.899, 7.304], [9.44, 5.187, 6.231], [0.447, 2.175, 7.897], [0.943, 2.064, 6.328], [4.836, 10.209, 6.925], [3.257, 2.309, 15.057], [7.416, 2.241, 10.459], [4.226, 3.439, 15.688], [1.156, 8.44, 17.949], [1.215, 5.433, 23.291], [1.21, 7.875, 23.352], [9.964, 1.487, 22.93], [2.96, 5.482, 21.332], [4.71, 5.432, 23.289], [2.962, 0.234, 21.348], [2.961, 6.728, 22.921], [4.746, 3.192, 17.864], [2.905, 2.392, 17.913], [9.961, 8.207, 21.539], [9.682, 4.383, 17.876], [6.464, 1.487, 22.93], [4.668, -0.753, 19.679], [6.34, 0.315, 19.218], [9.995, 7.066, 17.529], [3.172, 5.811, 19.319], [6.458, 5.486, 21.331], [9.946, 9.541, 17.768], [1.214, 4.069, 21.814], [2.962, 2.952, 21.533], [8.212, 7.875, 23.354], [1.212, 2.631, 23.348], [8.157, 9.512, 19.706], [9.961, 6.73, 22.922], [8.089, 1.556, 19.534], [6.944, -0.712, 17.478], [3.933, 5.158, 17.547], [1.727, 2.38, 15.63], [6.585, 4.403, 17.554], [10.149, 5.729, 19.29], [4.712, 9.321, 21.83], [3.827, 0.813, 15.458], [9.964, 5.482, 21.335], [0.915, 2.981, 17.55], [8.213, 9.323, 21.832], [6.463, 2.957, 21.535], [8.213, 0.189, 23.307], [2.962, 1.484, 22.93], [1.212, 9.321, 21.831], [9.966, 2.953, 21.531], [8.215, 4.069, 21.812], [1.215, 0.188, 23.307], [4.71, 7.873, 23.35], [9.883, 0.479, 19.218], [4.713, 0.187, 23.306], [3.192, 2.41, 13.423], [4.774, 4.286, 19.662], [8.296, 6.846, 19.528], [4.799, 1.672, 19.275], [6.463, 8.211, 21.543], [8.215, 2.632, 23.345], [6.462, 0.238, 21.348], [6.461, 6.729, 22.921], [4.77, 6.884, 19.491], [8.267, 8.255, 18.072], [6.871, 6.934, 17.404], [4.712, 4.068, 21.813], [2.961, 8.207, 21.539], [8.048, 4.301, 19.739], [9.963, 0.234, 21.349], [1.286, 9.608, 19.66], [8.21, 5.434, 23.285], [1.447, 4.875, 16.869], [2.974, 0.652, 19.243], [1.228, 4.368, 19.611], [1.061, 1.597, 19.224], [4.711, 2.63, 23.346], [8.124, 3.025, 18.188], [2.959, 5.731, 15.91], [6.462, 5.833, 19.204], [7.145, 3.765, 14.458], [7.458, 7.764, 11.986], [6.782, 5.532, 15.757], [8.435, 8.222, 13.779], [2.021, 1.158, 12.046], [9.669, 1.799, 17.562], [4.023, 8.862, 15.377], [0.523, 3.13, 13.966], [6.474, 1.896, 17.402], [10.122, 5.572, 15.985], [1.247, 3.285, 11.933], [2.005, 5.143, 14.19], [10.435, 4.66, 11.083], [7.033, 0.486, 15.635], [1.403, 6.932, 19.266], [3.332, 4.8, 12.388], [2.202, 7.398, 16.55], [1.454, 9.833, 15.217], [10.383, 8.763, 13.331], [2.678, -0.531, 17.463]]}, "run_times": ["melt and quench of 2 cells with the learned potential PET-MAD, 64 runs (164 atoms): 2,007 to 5,425 s each on 4 vCPUs (AMD EPYC, Intel Xeon).", "r²SCAN relaxation, 127 runs (164 atoms): 134 to 1,088 s each on 16 vCPUs (AMD EPYC, Intel Xeon).", "HSE06 single point, 4 runs (164 atoms): 428 to 749 s each on 16 vCPUs (AMD EPYC)."]}